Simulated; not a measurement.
{"formula": "Cu2InGaS4", "space_group": "I-4", "property": "Bader charges", "method": {"name": "r²SCAN, with Bader's analysis of the density", "program": "our DFT code", "known_error": "In our tests on over 100 crystals, our DFT code's and VASP's mean charges of an element differed by 0.01 e in the median, and by about 0.3 e at most, in perchlorates, where our DFT code's match a calculation with all the electrons."}, "notes": ["A Bader charge is not an oxidation state: in a salt it's usually smaller, and in an alloy it also counts how the atoms share the space.", "Our own script averages the atoms' charges, and gives any maximum of the density on a bond between two like atoms of a non-metal or metalloid to those atoms.", "The remaining notes are on the crystal's structure and ground state.", "r²SCAN puts Cu's and Ag's filled d levels too high, so such a compound's gap is typically 0.6 to 1.1 eV too narrow, and can close."], "structure": {"cell": {"a": 5.416, "c": 10.839}, "sites": [["Cu", "2a", 0, 0, 0], ["Cu", "2c", 0, 0.5, 0.25], ["In", "2b", 0, 0, 0.5], ["Ga", "2d", 0, 0.5, 0.75], ["S", "8g", 0.2342, 0.2363, 0.8685]], "relaxed_in": "r²SCAN", "starting_structure": "a calculated one from the Open Quantum Materials Database"}, "values": {"mean_charges_e": {"Cu": 0.53, "In": 1.32, "Ga": 1.29, "S": -0.92}, "mean_basin_volumes_Å3": {"Cu": 14.1, "In": 18.4, "Ga": 12.7, "S": 25.0}}, "ground_state": {"method": "r²SCAN", "program": "our DFT code", "energy_above_hull_meV_per_atom": 4, "magnetic_order": "none"}, "run_times": {"this_property": ["Our DFT code, r²SCAN single point with Bader charges (8 atoms, 245 k-points): 10 s on 4 vCPUs (AMD EPYC)."]}}